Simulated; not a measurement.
{"formula": "Co3Se4O10Cl2", "space_group": "C2/m", "property": "effective masses", "method": {"name": "r²SCAN+U without spin–orbit coupling or phonons, as the bare bands' conductivity masses, averaged over each edge's carriers at 300 K", "program": "The DFT code and BoltzTraP2 26.3.1"}, "notes": ["A carrier's mass is the harmonic mean over directions.", "The distance to the next band is the least at one k-point, among the states within 0.1 eV of the edge.", "A density-of-states mass is that of one band with both spins which would hold as many carriers.", "The moments are held in their order, which a real crystal may have lost at 300 K. Another order, even of nearly the same energy, can halve or double a heavy mass.", "These masses can depend strongly on the U, and with the same U two codes differed by a quarter in one of our tests. Real carriers in such a crystal may hop as small polarons, which are left out.", "Coordinates of k are in the reciprocal axes of the conventional cell.", "The remaining notes are on the crystal's structure and ground state.", "In our tests on oxides, the gap in r²SCAN with a U missed measured ones by 0.5 eV on average, and was about as often too wide as too narrow.", "r²SCAN+U can choose the wrong magnetic order, or give one to a crystal that really has none."], "caution": "Some of these results are doubtful; see the notes after them.", "values": {"electron_mass_mₑ": 6.1, "electron_masses_by_direction_mₑ": {"at 8° from the normal to the bc plane": 3.7, "at 8° from c": 5.3, "along b": 36}, "electron_density_of_states_mass_mₑ": 5.8, "effective_density_of_conduction_states_at_300_K_per_cm3": 3.5e+20, "conduction_bottom_at": "zone-boundary point k = (0.5, 0.5, −0.5)", "distance_to_the_next_conduction_band_of_its_spin_eV": 0.04, "distance_to_the_conduction_bottom_of_the_other_spin_eV": 0.03, "hole_mass_mₑ": 2.5, "hole_masses_by_direction_mₑ": {"at 8° from the normal to the ab plane": 1.7, "along b": 2.1, "at 8° from a": 8.9}, "hole_density_of_states_mass_mₑ": 2.8, "effective_density_of_valence_states_at_300_K_per_cm3": 1.2e+20, "valence_top_at": "near k = (0.39, 0, −0.14)", "distance_to_the_next_valence_band_of_its_spin_eV": 0.07, "distance_to_the_valence_top_of_the_other_spin_eV": 0.09}, "structure": {"cell": {"a": 7.261, "b": 13.992, "c": 5.88, "beta": 107.32}, "sites": [["Co", "2a", 0, 0, 0], ["Co", "4h", 0, 0.1285, 0.5], ["Se", "8j", 0.1521, 0.3386, 0.7749], ["Cl", "4i", 0.2103, 0, 0.7482], ["O", "4h", 0, 0.387, 0.5], ["O", "8j", 0.1403, 0.1085, 0.2363], ["O", "8j", 0.1877, 0.2253, 0.7126]], "relaxed_in": "r²SCAN+U (U = 2.3 eV on Co)", "starting_structure": "a calculated one from the Materials Project"}, "ground_state": {"method": "r²SCAN+U", "program": "dft", "energy_above_hull_meV_per_atom": 0, "magnetic_order": "ferrimagnetic"}, "notes_on_the_results": {"notes": ["HSE06 puts the valence top at Γ, so the holes' masses may differ from these."], "on_the_method": {"known_error": "We have no test on magnets or on bands as narrow as its electrons', whose masses depend strongly on the functional and the U, and whose real carriers often hop as small polarons."}}, "run_times": {"this_property": ["r²SCAN+U single point with band energies, 6 runs (19 atoms, 150 k-points, spin-polarised): from 36 s (bands at 1 k-point) to 2.4 min (bands at 320 k-points) on 16 vCPUs (AMD EPYC), summing to 9.9 min.", "BoltzTraP2, band interpolation and Boltzmann transport (19 atoms, 15 bands, 579 irreducible k-points): 8 s on 4 vCPUs (AMD EPYC).", "Together these used 2.7 vCPU-hours."]}}